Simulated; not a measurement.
{"formula": "Ag2Al2Se3S", "space_group": "C2", "property": "Pockels effect", "method": {"name": "r²SCAN perturbation theory for χ⁽²⁾, the Raman tensors, the Born charges and the vibrations at Γ, in a clamped cell at 0 K and at low optical frequency", "program": "The DFT code, with our own scripts for combining those by Veithen, Gonze and Ghosez's formula", "known_error": "In our tests on ten bulk crystals with gaps over 1.5 eV in r²SCAN, a main entry was typically 16% from the measured one and 0.6 to 1.3 times it, but three or four times off against films of AlN and GaN, and other entries were rougher."}, "notes": ["r is in Voigt's notation, with x along a, y along b and z normal to both. Symmetry gives the entries that aren't listed, and all change sign in the inverted crystal.", "Each largest value is over all polarisations of the light and directions of the field. The field's sense, which isn't given, is the one that makes r positive, and its parts' signs follow that.", "A field E changes the refractive index n by −n³rE/2.", "The electrons' and the ions' parts are given for the six largest entries only.", "The remaining notes are on the crystal's structure and ground state.", "r²SCAN puts Cu's and Ag's filled d levels too high, so such a compound's gap is typically 0.6 to 1.1 eV too narrow, and can close."], "values": {"largest_r_pm_per_V": 2.4, "largest_n3r_pm_per_V": 34.7, "largest_n3r_over_the_permittivity_along_the_field_pm_per_V": 4.12, "of_the_largest_r": {"light_polarised": "at θ = 45° from z and φ = 65° from x", "field": "at θ = 26° from z and φ = 67° from x", "electrons_part_pm_per_V": 1.18, "ions_part_pm_per_V": 1.21, "clamped_permittivity_along_the_field": 8.43, "vibrations_that_give_most": [{"frequency_cm-1": 96, "part_pm_per_V": 0.31, "kinetic_energy": "54% on Ag, 22% on Se and 14% on Al"}, {"frequency_cm-1": 217, "part_pm_per_V": 0.29, "kinetic_energy": "88% on S"}, {"frequency_cm-1": 64, "part_pm_per_V": 0.22, "kinetic_energy": "50% on Ag, 32% on Se and 16% on Al"}]}, "r_pm_per_V": {"r43": -1.82, "r12": 1.8, "r61": 1.53, "r32": -1.39, "r63": -1.33, "r52": -1.16, "r41": -1.1, "r22": 0.17}, "electrons_parts_pm_per_V": {"r43": -0.79, "r12": 0.74, "r61": 0.71, "r32": -0.81, "r63": -0.71, "r52": -0.71}, "ions_parts_pm_per_V": {"r43": -1.03, "r12": 1.06, "r61": 0.82, "r32": -0.59, "r63": -0.62, "r52": -0.45}, "refractive_indices_for_light_polarised": {"at θ = 75° from z and φ = 0° from x": 2.379, "at θ = 15° from z and φ = 180° from x": 2.445, "along b": 2.459}}, "structure": {"cell": {"a": 12.223, "b": 5.982, "c": 5.883, "beta": 118.28}, "sites": [["Ag", "4c", 0.1158, 0, 0.8415], ["Al", "4c", 0.1233, 0.489, 0.3775], ["Se", "2a", 0, 0.7069, 0], ["Se", "4c", 0.2539, 0.7348, 0.7204], ["S", "2b", 0, 0.296, 0.5]], "relaxed_in": "r²SCAN", "starting_structure": "a calculated one from the Open Quantum Materials Database"}, "ground_state": {"method": "r²SCAN", "program": "dft", "energy_above_hull_meV_per_atom": 3, "magnetic_order": "none"}, "notes_on_the_results": {"notes": ["The electrons' response keeps r²SCAN's own gap, which is about 2.0 eV on its k-mesh, though a mesh can miss the band edges. The cell is clamped, as above its acoustic resonances, so the part that a piezoelectric strain adds is left out.", "The product n³r is largest for about the same light and field as r.", "The ratio of n³r to the clamped permittivity along the field is largest for about the same light and field as r."]}, "run_times": {"this_property": ["r²SCAN DFPT Raman tensors and χ⁽²⁾ with their ground state (8 atoms, 4×4×4 k-mesh, 7×7×7 k-mesh for the density and further k-points of its own for the field's response): 6.6 min on 16 vCPUs (AMD EPYC).", "r²SCAN DFPT Γ-point phonons, permittivity and Born charges with their ground state (8 atoms, 75 k-points, 75-point k-mesh for the density and further k-points of its own for the field's response): 47 s on 16 vCPUs (AMD EPYC).", "Together these used 2.0 vCPU-hours."]}}